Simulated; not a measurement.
{"material": "amorphous SiO₂/largely crystalline HfO₂ with an oxide layer of 75% W and 25% Sr", "family": "dipole layers between amorphous silica and largely crystalline hafnia", "design": {"dopant": "W", "codopant": "Sr", "share": 25}, "added_cations_1e14_per_cm2": {"Sr": 1.81, "W": 5.44}, "method": "Learned potentials made this structure. NEP89 quenched the two films, and PET-MAD relaxed them, and then, with every mass set to 25 u, melted the middle of the stack at 5000 K, held it at 3200 K for 4.5 ps, cooled it to 1400 K in 9 ps and then to 100 K, and relaxed it. r²SCAN at 500 eV (PAW, Γ point, dipole correction) then relaxed it for up to 12 steps, towards 0.12 eV/Å. Atoms tagged 0 stayed where the potentials put them, and those tagged 2 moved as one body. The undoped stacks' and crystalline oxides' values were calculated beforehand in the DFT code, with the same PAW files. A threshold shift is the vacuum step of a blank, which is the same stack with a layer of HfO₂, less this stack's.", "check_against_measurements": "This method missed its check: for six elements, differences between mean shifts were 0.32 V off, where 0.25 was allowed and predicting no change gives 0.44. That supports a large change's direction, and not its size. The other quantities are unchecked. Measured with Sr alone, in other stacks: the most negative of five caps of unknown dose (Kirsch et al., Applied Physics Letters, 2008), whose shifts were 0.25 to 0.6 V in size (Sivasubramani et al., VLSI Symposium 2007). No measured shift was compared for W.", "limits": "There is no silicon channel, gate metal or fixed charge, and the layer was put at the interface by hand. The potentials have no explicit long-range electrostatics. PET-MAD's energies favour large dipoles more than r²SCAN's do, so it probably exaggerates differences between layers. The slab's free faces can set its gap. The melt's height is fixed by an assumed volume for each oxide, which the added thickness mostly repeats.", "note": "This is one small glass. Its step scatters from glass to glass by 0.6 to 1.2 V, depending on the layer, so only the mean of many is a prediction. A state's shares are as the DFT code divides it among the atoms, and another division would give other shares.", "zero_of_the_shifts": "The blank only adds HfO₂ to HfO₂, which should shift nothing, yet its vacuum step lies 0.26 ± 0.05 V from that of the stack with no layer, for an unknown cause. So the zero of these shifts is unsure by about that much, and those from the blank were mostly more negative than the measured ones.", "threshold_shift_of_all_cells_V": {"mean": -0.501, "standard_error": 0.077, "cells": 128, "mean_from_the_stack_with_no_layer": -0.236}, "r2SCAN": {"vacuum_step_hafnia_less_silica_eV": -1.613, "slab_gap_eV": 2.99, "highest_filled_state_shares": {"Si": 0.01, "O": 0.96, "Hf": 0.01, "W": 0.02, "Sr": 0.0}, "lowest_empty_state_shares": {"Si": 0.01, "O": 0.38, "Hf": 0.07, "W": 0.54, "Sr": 0.0}, "threshold_shift_V": -0.789, "largest_force_left_eV_per_angstrom": 1.821, "dopants": {"Sr": {"effective_coordination_number": 4.92, "oxygen_bond_angstrom": 2.584, "share_of_its_oxygens_on_Si": 0.82, "share_of_its_oxygens_on_Hf": 0.0}, "W": {"effective_coordination_number": 4.93, "oxygen_bond_angstrom": 1.872, "share_of_its_oxygens_on_Si": 0.32, "share_of_its_oxygens_on_Hf": 0.55}}, "Si_O_Si_bridges": 42, "oxygens_on_one_Si": 13, "O_O_bonds": 0}, "structure_from_the_learned_potentials": {"cell_angstrom": [10.5, 10.5, 30.0], "elements": "Si O O O O O Si Si Si O O Si O O O O Si O Si O O Si Si O O O Si O O Si O O Si Si O Si O Si O O Si Si Si O O O O O Si O O O O O O O O O Si O O O Si O Si O Si O O O Si O Hf Hf Hf O O O O O O O O O O O O Hf Hf Hf O O Hf Hf Hf O Hf Hf O Hf Hf O O O O O Hf O O O Hf Hf O Hf O O O Hf O Hf O O O O O O O O Hf O O O O O O Hf Hf Hf O Hf O O O O W O O O O O O O O W W O O O O W O W O O O Sr O Sr O O O W", "tags": "1110001011101001010110000001010001111000110010010101001010110110100101012222112221122111111211222121212111221111211122122111122222122121222111221111111111111111111111111111", "positions_angstrom": [[7.938, 5.845, 11.135], [8.769, 5.344, 9.807], [4.912, 9.621, 10.035], [1.648, 9.165, 5.491], [3.771, 7.743, 5.113], [7.476, 1.032, 5.754], [2.271, 0.437, 13.268], [8.667, 5.42, 8.167], [9.256, 5.46, 13.769], [0.848, 0.182, 12.442], [5.861, 3.132, 11.284], [5.131, 8.196, 5.9], [10.111, 8.736, 10.744], [7.151, 5.95, 8.047], [3.136, 3.356, 7.056], [8.532, 4.943, 12.381], [9.757, 3.975, 6.145], [1.535, 8.428, 12.292], [4.71, 3.02, 7.028], [3.532, 10.328, 12.413], [1.967, 4.484, 9.108], [0.182, 9.459, 6.107], [2.316, 7.725, 5.809], [6.136, 0.165, 7.776], [9.752, 8.157, 5.77], [8.655, 4.036, 7.333], [6.038, 0.501, 6.217], [2.22, 9.864, 10.221], [9.465, 2.635, 5.34], [2.666, 5.472, 10.209], [4.958, 1.707, 6.09], [1.26, 6.576, 5.39], [10.224, 6.617, 5.955], [3.656, 10.388, 10.779], [4.737, 3.248, 15.963], [5.294, 2.212, 10.067], [1.539, 5.756, 11.339], [5.891, 5.716, 7.058], [1.317, 1.88, 8.358], [0.708, 3.971, 6.862], [6.299, 10.21, 9.329], [5.221, 4.602, 11.761], [0.189, 0.71, 8.517], [9.818, 6.382, 7.526], [3.612, 6.582, 12.74], [0.458, 9.828, 7.683], [9.933, 0.17, 5.391], [6.545, 1.138, 10.103], [9.016, 1.282, 6.108], [3.906, 1.46, 10.421], [6.062, 6.858, 5.884], [10.447, 0.554, 10.086], [9.345, 1.273, 7.728], [4.539, 5.926, 7.95], [3.223, 6.963, 9.721], [2.402, 7.455, 7.42], [8.305, 10.005, 12.165], [9.585, 5.311, 5.217], [0.756, 9.884, 10.993], [3.898, 4.623, 10.828], [4.741, 8.423, 7.471], [9.14, 7.418, 16.716], [10.472, 8.163, 17.238], [5.104, 2.772, 8.573], [8.494, 8.932, 10.986], [5.697, 9.625, 5.394], [1.774, 3.389, 7.927], [8.105, 7.418, 11.462], [5.662, 4.224, 6.459], [5.044, 4.576, 13.349], [3.788, 7.325, 8.226], [7.576, 9.274, 9.653], [4.394, 4.552, 24.447], [7.894, 9.805, 24.465], [6.144, 1.888, 23.35], [7.894, 0.773, 23.073], [2.649, 7.418, 21.365], [2.241, 7.024, 14.673], [6.146, 8.51, 24.834], [4.395, 3.299, 22.862], [7.898, 8.554, 22.88], [4.003, 2.298, 18.885], [2.304, 9.638, 20.49], [6.142, 5.7, 24.88], [6.141, 0.454, 24.886], [9.925, 4.236, 14.56], [4.196, 4.948, 18.806], [6.341, 5.344, 18.774], [4.194, 8.521, 20.674], [3.227, 3.511, 17.409], [5.972, 4.943, 20.919], [4.394, 0.772, 23.065], [3.881, 5.692, 14.606], [1.173, 3.526, 20.645], [4.394, 9.806, 24.462], [0.894, 0.773, 23.066], [0.894, 4.554, 24.452], [8.046, 8.596, 20.814], [4.396, 8.552, 22.879], [2.742, 0.815, 19.6], [7.892, 4.552, 24.451], [4.709, 10.361, 19.827], [2.644, 0.456, 24.883], [2.751, 4.628, 21.069], [2.406, 2.049, 13.376], [6.321, 3.314, 19.048], [2.646, 7.142, 23.359], [9.64, 3.26, 24.826], [9.783, 3.797, 21.012], [1.937, 2.404, 16.353], [4.439, 3.684, 20.694], [0.8, 8.266, 20.732], [9.647, 8.513, 24.836], [6.308, 1.218, 19.367], [0.786, 1.634, 19.696], [3.09, 5.388, 16.607], [7.895, 6.028, 23.067], [9.643, 1.891, 23.354], [3.61, 7.46, 18.941], [9.646, 7.143, 23.36], [2.646, 5.701, 24.88], [10.371, 8.861, 18.737], [6.035, 2.097, 21.209], [9.526, 7.309, 21.228], [2.762, 2.074, 21.208], [2.645, 3.261, 24.818], [0.889, 3.3, 22.868], [9.645, 0.456, 24.887], [2.644, 1.889, 23.349], [7.894, 3.3, 22.865], [2.192, 0.247, 17.668], [9.644, 5.701, 24.88], [0.896, 6.025, 23.066], [7.08, 4.491, 16.809], [0.894, 8.551, 22.878], [7.822, 3.721, 20.706], [0.894, 9.807, 24.461], [6.145, 7.143, 23.359], [6.143, 3.258, 24.819], [9.614, 0.491, 19.283], [10.369, 6.591, 13.405], [10.098, 0.954, 17.307], [4.395, 6.025, 23.062], [2.644, 8.513, 24.832], [1.09, 0.694, 16.289], [0.163, 1.643, 14.771], [2.061, 4.558, 13.92], [0.287, 9.336, 16.132], [1.324, 7.187, 17.231], [7.604, 10.027, 19.43], [6.599, 1.443, 17.247], [2.128, 10.437, 14.802], [8.308, 1.908, 19.778], [7.211, 7.182, 15.994], [0.888, 3.13, 13.83], [0.086, 3.036, 12.304], [9.764, 9.875, 20.97], [8.115, 6.242, 14.611], [5.557, 6.626, 15.362], [1.794, 6.828, 12.914], [7.213, 2.514, 14.647], [6.498, 2.899, 16.189], [1.728, 4.306, 18.612], [6.338, 5.61, 11.132], [1.16, 6.534, 19.619], [9.556, 8.921, 14.034], [7.257, 8.805, 15.407], [8.152, 1.988, 12.211], [8.097, 5.304, 19.542], [6.138, 7.872, 21.018], [6.66, 7.109, 17.74], [2.414, 6.194, 18.383]]}, "structure_after_r2SCAN": {"cell_angstrom": [10.5, 10.5, 30.0], "elements": "Si O O O O O Si Si Si O O Si O O O O Si O Si O O Si Si O O O Si O O Si O O Si Si O Si O Si O O Si Si Si O O O O O Si O O O O O O O O O Si O O O Si O Si O Si O O O Si O Hf Hf Hf O O O O O O O O O O O O Hf Hf Hf O O Hf Hf Hf O Hf Hf O Hf Hf O O O O O Hf O O O Hf Hf O Hf O O O Hf O Hf O O O O O O O O Hf O O O O O O Hf Hf Hf O Hf O O O O W O O O O O O O O W W O O O O W O W O O O Sr O Sr O O O W", "tags": "1110001011101001010110000001010001111000110010010101001010110110100101012222112221122111111211222121212111221111211122122111122222122121222111221111111111111111111111111111", "positions_angstrom": [[8.002, 5.804, 11.118], [8.811, 5.297, 9.788], [4.941, 9.566, 9.988], [1.648, 9.165, 5.491], [3.771, 7.743, 5.113], [7.476, 1.032, 5.754], [2.297, 0.414, 13.123], [8.667, 5.42, 8.167], [9.313, 5.432, 13.733], [0.885, 0.135, 12.313], [5.918, 3.116, 11.232], [5.131, 8.196, 5.9], [10.147, 8.677, 10.498], [7.151, 5.95, 8.047], [3.136, 3.356, 7.056], [8.608, 4.889, 12.342], [9.757, 3.975, 6.145], [1.532, 8.401, 12.012], [4.71, 3.02, 7.028], [3.553, 10.26, 12.309], [1.986, 4.483, 9.088], [0.182, 9.459, 6.107], [2.316, 7.725, 5.809], [6.136, 0.165, 7.776], [9.752, 8.157, 5.77], [8.655, 4.036, 7.333], [6.038, 0.501, 6.217], [2.245, 9.884, 10.075], [9.465, 2.635, 5.34], [2.705, 5.457, 10.172], [4.958, 1.707, 6.09], [1.26, 6.576, 5.39], [10.224, 6.617, 5.955], [3.678, 10.354, 10.684], [4.788, 3.241, 15.848], [5.354, 2.175, 10.042], [1.543, 5.707, 11.271], [5.891, 5.716, 7.058], [1.317, 1.88, 8.358], [0.708, 3.971, 6.862], [6.321, 10.162, 9.298], [5.284, 4.586, 11.677], [0.189, 0.71, 8.517], [9.818, 6.382, 7.526], [3.635, 6.613, 12.553], [0.458, 9.828, 7.683], [9.933, 0.17, 5.391], [6.594, 1.084, 10.075], [9.016, 1.282, 6.108], [3.966, 1.424, 10.384], [6.062, 6.858, 5.884], [10.429, 0.54, 10.08], [9.345, 1.273, 7.728], [4.539, 5.926, 7.95], [3.233, 6.966, 9.718], [2.402, 7.455, 7.42], [8.389, 9.941, 12.003], [9.585, 5.311, 5.217], [0.802, 9.781, 10.898], [3.95, 4.614, 10.764], [4.741, 8.423, 7.471], [9.183, 7.334, 16.546], [10.529, 8.088, 16.954], [5.104, 2.772, 8.573], [8.559, 8.862, 10.828], [5.697, 9.625, 5.394], [1.774, 3.389, 7.927], [8.19, 7.382, 11.418], [5.662, 4.224, 6.459], [5.103, 4.618, 13.265], [3.788, 7.325, 8.226], [7.586, 9.185, 9.539], [4.289, 4.406, 24.038], [7.789, 9.658, 24.056], [6.038, 1.741, 22.941], [7.789, 0.626, 22.664], [2.56, 7.317, 20.964], [2.305, 7.117, 14.504], [6.04, 8.364, 24.425], [4.29, 3.152, 22.453], [7.792, 8.407, 22.471], [4.064, 2.242, 18.607], [2.231, 9.51, 19.989], [6.036, 5.553, 24.47], [6.035, 0.307, 24.477], [10.082, 4.268, 14.547], [4.1, 4.784, 18.478], [6.15, 5.596, 18.598], [4.092, 8.41, 20.29], [3.089, 3.246, 17.027], [5.826, 4.739, 20.561], [4.289, 0.625, 22.656], [3.943, 5.78, 14.454], [1.022, 3.449, 20.27], [4.288, 9.66, 24.053], [0.788, 0.626, 22.657], [0.788, 4.407, 24.043], [7.942, 8.271, 20.346], [4.291, 8.405, 22.469], [2.708, 0.753, 19.24], [7.787, 4.405, 24.041], [4.636, 10.249, 19.479], [2.538, 0.31, 24.474], [2.596, 4.538, 20.758], [2.438, 2.029, 13.198], [6.648, 3.4, 18.447], [2.54, 6.995, 22.95], [9.535, 3.114, 24.416], [9.676, 3.909, 20.569], [1.611, 2.689, 15.634], [4.244, 3.56, 20.35], [0.723, 8.137, 20.347], [9.542, 8.366, 24.426], [6.272, 1.041, 19.039], [0.657, 1.507, 19.488], [3.003, 5.188, 16.305], [7.789, 5.881, 22.658], [9.538, 1.744, 22.945], [3.641, 7.258, 18.585], [9.54, 6.997, 22.951], [2.54, 5.554, 24.471], [10.443, 8.802, 18.427], [5.926, 2.058, 20.771], [9.502, 7.133, 20.858], [2.689, 1.982, 20.827], [2.54, 3.114, 24.409], [0.784, 3.153, 22.459], [9.54, 0.309, 24.478], [2.539, 1.743, 22.939], [7.788, 3.154, 22.456], [2.203, 0.876, 17.247], [9.538, 5.554, 24.471], [0.79, 5.878, 22.657], [6.804, 5.032, 16.689], [0.789, 8.404, 22.469], [7.729, 3.725, 20.304], [0.788, 9.66, 24.052], [6.039, 6.996, 22.949], [6.037, 3.112, 24.41], [9.524, 0.369, 19.052], [10.42, 6.569, 13.324], [9.96, 0.863, 17.064], [4.29, 5.879, 22.652], [2.539, 8.366, 24.423], [0.842, 0.726, 15.882], [-0.026, 1.463, 14.445], [2.153, 4.644, 13.678], [0.31, 9.306, 15.87], [1.369, 7.111, 16.924], [7.516, 9.866, 19.138], [6.503, 1.405, 17.075], [2.174, 10.447, 14.66], [8.244, 1.774, 19.586], [7.178, 7.133, 15.93], [1.062, 3.207, 13.812], [0.19, 3.057, 12.306], [9.637, 9.651, 20.641], [8.125, 6.231, 14.49], [5.486, 6.79, 15.249], [1.817, 6.848, 12.772], [7.575, 2.885, 15.039], [6.526, 3.132, 16.405], [1.671, 4.098, 18.262], [6.403, 5.599, 11.075], [1.122, 6.351, 19.261], [9.33, 8.767, 13.898], [7.302, 8.734, 15.271], [8.598, 1.856, 11.933], [7.879, 5.586, 19.436], [6.007, 7.611, 20.609], [6.668, 7.401, 17.691], [2.391, 6.01, 18.058]]}, "run_times": ["melt and quench of 2 cells with the learned potential PET-MAD, 64 runs (172 atoms): 2,326 to 5,954 s each on 4 vCPUs (AMD EPYC, Intel Xeon).", "r²SCAN relaxation, 128 runs (172 atoms): 147 to 1,812 s each on 16 vCPUs (AMD EPYC, Intel Xeon).", "HSE06 single point, 4 runs (172 atoms): 486 to 867 s each on 16 vCPUs (AMD EPYC, Intel Xeon)."]}